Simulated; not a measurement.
{"subject": "A step of wet etching: the Ge–Ge bond of Ge(GeH₃)(OH)₂–GeH₃, attacked in water by HOCl, as an oxidant, with 3 further water molecules", "context": "The cluster is a free molecule that stands for one site of germanium, with no lattice to hold it. The etchant is met in hypochlorite baths. Clusters and etchants are crossed systematically, so this needn't be a workable etch, and one step's rate isn't a film's etch rate.", "cluster_smiles": "[OH][Ge:1]([OH])([GeH3])[GeH3:2]", "etchant_smiles": "[OH:3][Cl:4]", "numbered_atoms": "1 is the centre, 2 leaves it, and 3 or an atom like it attacks, and parts from 4. Protons on N, O, S and halogens are free to move, so the names are of the starting forms.", "total_charge": 0, "method": {"search": "A learned potential (OrbMol-v2), with a correction for the solvent that we fitted to DFT, searched at random for the complexes, intermediates and saddles, with protons passing directly or by way of the other molecules. It kept only paths on which the named etchant breaks the named bond, though a water may bind the centre too, and which leave the cluster's other bonds whole. So an attack by another of the molecules, on another bond or on a capping group may be faster. Most of that search ran on a quicker network that we taught to copy the potential, which then refined the lowest. All structures are closed shells, so no path by way of radicals, or of the solid's own electrons and holes, was searched.", "structures_and_vibrations": "B3LYP-D4 in PySCF, in a C-PCM continuum of water with SMD's radii (but at least 2 Å for metals), then converged the lowest candidates, followed each saddle downhill to both its ends by relaxations in short steps, and gave the vibrations, by differences of its forces. Its basis is def2-SVP on H to F, and def2-TZVP on heavier atoms without the main groups' f functions, with diffuse functions on N, chalcogens and halogens. Every structure, vibration and energy here is from DFT or beyond. ", "energies": "Final energies are single points by PySCF, in the def2-TZVPD basis with density fitting, in SMD's continuum of water at 25 °C, with SMD18's radii for Br and I and at least 2 Å for each metal. Elements past Kr have def2's scalar-relativistic core potentials, and there is no other relativity, no spin–orbit coupling and no counterpoise correction. The second continuum is C-PCM, with 1.2 times the van der Waals radii (1.32 Å for H, and at least 2.4 Å for metals) and no surface tensions. The values in a vacuum are on the same structures. There most ions with two or more negative charges don't bind their last electrons, which only the basis holds in. CCSD(T) is a composite estimate of its basis limit in a vacuum, with ωB97M-V's solvation energy added: Hartree–Fock in quadruple zeta, MP2's correlation extrapolated from triple and quadruple zeta (both by PySCF), and Psi4's DLPNO-CCSD(T) less its local MP2 in triple zeta, with its normal cut-offs, but for a tight one on pairs and looser ones on triples. The bases are jun-cc-pV(n+d)Z for H, B to F and Al to Cl, cc-pwCVnZ for the d block, and aug-cc-pwCVnZ less its highest diffuse shell for the heavier p block, with core potentials from Cu on. The d block's outer cores and the heavier p block's d shells are correlated, and other cores are frozen. On 14 small reactions of ours, the local approximation was 0.014 eV (0.6% of their mean size) from canonical CCSD(T) on average, and at most 0.04 eV (3%), and bound every complex a little too weakly.", "charges_and_bond_orders": "Charges, Wiberg's bond orders (both in intrinsic atomic orbitals) and frontier levels are ωB97M-V's in SMD. Atoms are numbered by their lines in that point's own structure, and angles are in degrees.", "free_energies": "A free energy adds to each method's energy the zero-point and thermal terms of a rigid rotor and harmonic oscillator, with Grimme's free-rotor entropy for soft modes, at 1 mol/L. Each state is the lowest arrangement that was found for it, with no symmetry number or entropy of conformers, so values are for one bond. Changes of conformer and of hydrogen bonds, the moves of protons away from an intermediate's centre or within the reactants' and products' complexes, and a metal's uptake of water are all taken to be fast.", "barriers_and_rates": "The barrier is the largest rise in free energy along the path, from the separate reactants, their complex, or any intermediate that is reached before that rise's top. B3LYP-D4, with estimated thermal terms, judges which minima off the path are so reached. But where such a minimum seemed deep enough to raise the barrier, and its way in lay within about 30 kJ/mol of that top, ωB97M-V at 25 °C settles it for all methods. Every method's barrier is along the path that is lowest by ωB97M-V, which needn't be its own lowest. Rates are Eyring's, with no tunnelling or recrossing. The continuum is that of pure water at 25 °C at every temperature, which is a rough stand-in for a hot or concentrated bath, and its own entropy is counted in the energy. Bringing molecules together costs a gas's entropy here, so a barrier from the separate reactants probably grows too fast with temperature, by roughly 15 kJ/mol in 100 K, and these rates give no reliable activation energy."}, "known_errors": "These calculations missed their check against measurements, in every method. On 31 measured rates of molecules in water, ωB97M-V's barriers are 13 kJ/mol (17%) off on average, which is over a hundredfold in rate. It orders 49 of 53 clearly different pairs of molecules' rates rightly, but its differences are about as far off as the measured ones are large. Against 19 etch rates of Si, Ge and their compounds, each taken as one site's barrier, it's 27 kJ/mol (30%) off, and orders only 16 of 21 clear pairs rightly, so it doesn't predict selectivities. Its 22 activation energies are 30 kJ/mol (51%) too low on average. No molecule tested an oxidation, fluoride's attack on Si, or any bond of Si or Ge but Si–O, and nothing tested HfO₂, ZrO₂, a low-k film or any III–V compound but AlN. For bonds of Ge, ωB97M-V rightly makes SiGe slower than Si in TMAH, but with a barrier 40 kJ/mol (46%) too high. That of Ge in H₂O₂ is 57 (83%) too high, which wrongly makes it slower than Si there, though it really etches far faster. The products' complex is the lowest oxidised form that was found, which may lie further steps beyond the last saddle. The search sought only the transfer of the oxidant's O, and not of its Cl, which may be much faster. In our own tests, three new searches in place of the one, with an earlier and less thorough way of following them up, moved 102 barriers by 4 kJ/mol (6%) on average, 13 of them by over 10, and by at most 26. Converging and vibrating the structures again in a triple-zeta basis on every atom moved 21 smaller cases' barriers by 1.2 kJ/mol (1.4%) on average, and by at most 4. The forces leave out the grid's response. Adding it, on a finer grid, moved 34 structures' free energies by 0.3 kJ/mol on average (0.4% of a typical barrier), and by at most 3.", "separate_reactants": {"about": "The zero of every level is the cluster alone at 1 mol/L, and the etchant together with its waters at 1 mol/L, each in the continuum.", "cluster": {"centre": "Ge2", "centre's_charge": 0.92, "centre's_neighbours": [{"atoms": "Ge2–Ge5", "group": "GeH₃, which leaves", "length_ang": 2.448, "bond_order": 0.93, "charge": 0.25}, {"atoms": "Ge2–O1", "group": "OH", "length_ang": 1.833, "bond_order": 0.74, "charge": -0.89, "hydrogen_bonds_accepted": 0, "angle_from_the_leaving_atom": 109}, {"atoms": "Ge2–O3", "group": "OH", "length_ang": 1.833, "bond_order": 0.74, "charge": -0.89, "hydrogen_bonds_accepted": 0, "angle_from_the_leaving_atom": 109}, {"atoms": "Ge2–Ge4", "group": "GeH₃", "length_ang": 2.439, "bond_order": 0.95, "charge": 0.28, "angle_from_the_leaving_atom": 123}], "highest_filled_eV": -9.224, "lowest_empty_eV": 0.907}, "etchant_with_its_waters": {"molecules": "HOCl + 3 H₂O", "highest_filled_eV": -10.397}}, "mechanism": "oxidation in several steps", "lowest_path_found": [{"point": "the reactants' complex", "molecules": "Ge₃H₈O₂ + HOCl + 3 H₂O", "free_energy_at_25_C_kJ_per_mol": {"ωB97M-V": 14.2, "PBE0-D3(BJ)": 10.3, "r²SCAN-D4": 8.9, "LC-ωPBE-D3(BJ)": 13.5, "ωB97M-V in C-PCM": 14.2}, "energy_without_thermal_terms_by_ωB97M-V_kJ_per_mol": -44.6, "centre": "Ge2", "centre's_charge": 0.89, "centre's_neighbours": [{"atoms": "Ge2–Ge5", "group": "GeH₃, which leaves", "length_ang": 2.442, "bond_order": 0.95, "charge": 0.28}, {"atoms": "Ge2–O1", "group": "OH", "length_ang": 1.846, "bond_order": 0.71, "charge": -0.83, "hydrogen_bonds_accepted": 1, "angle_from_the_leaving_atom": 109}, {"atoms": "Ge2–O3", "group": "OH", "length_ang": 1.83, "bond_order": 0.74, "charge": -0.85, "hydrogen_bonds_accepted": 1, "angle_from_the_leaving_atom": 105}, {"atoms": "Ge2–Ge4", "group": "GeH₃", "length_ang": 2.444, "bond_order": 0.94, "charge": 0.28, "angle_from_the_leaving_atom": 124}], "imaginary_modes_counted_as_real_per_cm": ["9i"]}, {"point": "saddle 1", "what": "Between the two ends of its descents, Ge2–O6 forms, H20 moves from O8 to O3, H24 moves from O10 to O8 and H25 moves from O6 to O10.", "unstable_mode_per_cm": "576i", "that_mode_mostly_changes": ["O10–H24", "O8–H24"], "free_energy_at_25_C_kJ_per_mol": {"ωB97M-V": 75.5, "PBE0-D3(BJ)": 67.6, "r²SCAN-D4": 55.3, "LC-ωPBE-D3(BJ)": 76.1, "ωB97M-V in C-PCM": 76.2}, "energy_without_thermal_terms_by_ωB97M-V_kJ_per_mol": 20.7, "centre": "Ge2", "centre's_charge": 0.91, "centre's_neighbours": [{"atoms": "Ge2–Ge5", "group": "GeH₃, which leaves", "length_ang": 2.449, "bond_order": 0.92, "charge": 0.25}, {"atoms": "Ge2–O1", "group": "OH", "length_ang": 1.938, "bond_order": 0.55, "charge": -0.89, "hydrogen_bonds_accepted": 1, "angle_from_the_leaving_atom": 95}, {"atoms": "Ge2–O3", "group": "OH", "length_ang": 1.852, "bond_order": 0.69, "charge": -0.81, "hydrogen_bonds_accepted": 1, "angle_from_the_leaving_atom": 114}, {"atoms": "Ge2–Ge4", "group": "GeH₃", "length_ang": 2.449, "bond_order": 0.93, "charge": 0.25, "angle_from_the_leaving_atom": 129}, {"atoms": "Ge2–O6", "group": "O(Cl)", "length_ang": 2.241, "bond_order": 0.29, "charge": -0.72, "hydrogen_bonds_accepted": 1, "angle_from_the_leaving_atom": 83}], "other_changing_bonds": [{"atoms": "O3–H20", "length_ang": 1.502, "bond_order": 0.2}, {"atoms": "O6–H25", "length_ang": 1.499, "bond_order": 0.21}, {"atoms": "O8–H20", "length_ang": 1.038, "bond_order": 0.63}, {"atoms": "O8–H24", "length_ang": 1.177, "bond_order": 0.45}, {"atoms": "O10–H24", "length_ang": 1.244, "bond_order": 0.39}, {"atoms": "O10–H25", "length_ang": 1.04, "bond_order": 0.64}]}, {"point": "intermediate 1", "what": "an adduct", "molecules": "Ge₃H₉O₃Cl + 3 H₂O", "free_energy_at_25_C_kJ_per_mol": {"ωB97M-V": 20.6, "PBE0-D3(BJ)": 24.3, "r²SCAN-D4": 20.6, "LC-ωPBE-D3(BJ)": 25.9, "ωB97M-V in C-PCM": 22.6}, "energy_without_thermal_terms_by_ωB97M-V_kJ_per_mol": -36.4, "centre": "Ge2", "centre's_charge": 0.88, "centre's_neighbours": [{"atoms": "Ge2–Ge5", "group": "GeH₃, which leaves", "length_ang": 2.447, "bond_order": 0.93, "charge": 0.3}, {"atoms": "Ge2–O1", "group": "OH", "length_ang": 1.838, "bond_order": 0.71, "charge": -0.83, "hydrogen_bonds_accepted": 1, "angle_from_the_leaving_atom": 114}, {"atoms": "Ge2–O3", "group": "OH₂", "length_ang": 2.492, "bond_order": 0.17, "charge": -0.78, "hydrogen_bonds_accepted": 0, "angle_from_the_leaving_atom": 83}, {"atoms": "Ge2–Ge4", "group": "GeH₃", "length_ang": 2.452, "bond_order": 0.93, "charge": 0.26, "angle_from_the_leaving_atom": 128}, {"atoms": "Ge2–O6", "group": "O(Cl)", "length_ang": 1.925, "bond_order": 0.57, "charge": -0.72, "hydrogen_bonds_accepted": 0, "angle_from_the_leaving_atom": 94}], "imaginary_modes_counted_as_real_per_cm": ["46i"]}, {"point": "saddle 2", "what": "Between the two ends of its descents, Ge5–O6 forms, Ge2–Ge5 breaks and O6–Cl7 breaks.", "unstable_mode_per_cm": "414i", "that_mode_mostly_changes": ["O6–Cl7", "Ge5–O6"], "free_energy_at_25_C_kJ_per_mol": {"ωB97M-V": 103.8, "PBE0-D3(BJ)": 82.1, "r²SCAN-D4": 52.6, "LC-ωPBE-D3(BJ)": 131.1, "ωB97M-V in C-PCM": 106.2}, "energy_without_thermal_terms_by_ωB97M-V_kJ_per_mol": 46.1, "centre": "Ge2", "centre's_charge": 1.02, "centre's_neighbours": [{"atoms": "Ge2–Ge5", "group": "GeH₃(O), which leaves", "length_ang": 2.594, "bond_order": 0.62, "charge": 0.36}, {"atoms": "Ge2–O1", "group": "OH", "length_ang": 1.833, "bond_order": 0.71, "charge": -0.83, "hydrogen_bonds_accepted": 1, "angle_from_the_leaving_atom": 123}, {"atoms": "Ge2–O3", "group": "OH₂", "length_ang": 2.102, "bond_order": 0.36, "charge": -0.72, "hydrogen_bonds_accepted": 0, "angle_from_the_leaving_atom": 90}, {"atoms": "Ge2–Ge4", "group": "GeH₃", "length_ang": 2.443, "bond_order": 0.92, "charge": 0.26, "angle_from_the_leaving_atom": 124}, {"atoms": "Ge2–O6", "group": "O(Cl)(Ge)", "length_ang": 1.872, "bond_order": 0.65, "charge": -0.65, "hydrogen_bonds_accepted": 0, "angle_from_the_leaving_atom": 62}], "other_changing_bonds": [{"atoms": "Ge5–O6", "length_ang": 2.388, "bond_order": 0.25}, {"atoms": "O6–Cl7", "length_ang": 1.997, "bond_order": 0.66}]}, {"point": "the products' complex", "molecules": "Ge₃H₈O₃ + Cl⁻ + H₃O⁺ + 2 H₂O", "free_energy_at_25_C_kJ_per_mol": {"ωB97M-V": -296.3, "PBE0-D3(BJ)": -292.5, "r²SCAN-D4": -304.0, "LC-ωPBE-D3(BJ)": -296.2, "ωB97M-V in C-PCM": -288.7}, "energy_without_thermal_terms_by_ωB97M-V_kJ_per_mol": -367.8, "centre": "Ge2", "centre's_charge": 1.34, "centre's_neighbours": [{"atoms": "Ge2–Ge5", "group": "GeH₃(O), which leaves", "length_ang": 3.283, "bond_order": 0, "charge": 0.83}, {"atoms": "Ge2–O1", "group": "OH", "length_ang": 1.816, "bond_order": 0.72, "charge": -0.84, "hydrogen_bonds_accepted": 1}, {"atoms": "Ge2–O3", "group": "OH", "length_ang": 1.816, "bond_order": 0.72, "charge": -0.84, "hydrogen_bonds_accepted": 1}, {"atoms": "Ge2–Ge4", "group": "GeH₃", "length_ang": 2.442, "bond_order": 0.9, "charge": 0.29}, {"atoms": "Ge2–O6", "group": "O(Ge)", "length_ang": 1.793, "bond_order": 0.76, "charge": -0.89, "hydrogen_bonds_accepted": 1}], "imaginary_modes_counted_as_real_per_cm": ["14i"]}], "barrier": {"at_25_C_kJ_per_mol": {"ωB97M-V": 103.8, "PBE0-D3(BJ)": 82.1, "r²SCAN-D4": 55.3, "LC-ωPBE-D3(BJ)": 131.1, "ωB97M-V in C-PCM": 106.2}, "range_over_the_methods_kJ_per_mol": 75.8, "that_range_as_percent_of_ωB97M-V's_barrier": 73, "by_ωB97M-V_it_runs": "from the separate reactants to saddle 2", "its_parts_by_ωB97M-V_kJ_per_mol": {"energy_in_a_vacuum": 49.6, "the_continuum": -3.5, "zero_point_energy": 4.5, "thermal_enthalpy": 2.0, "minus_T_times_entropy": 51.2}, "the_same_rise_by_the_structures'_B3LYP-D4_kJ_per_mol": 66.5}, "rates": [{"celsius": 25, "barrier_by_ωB97M-V_kJ_per_mol": 103.8, "log10_of_the_rate_per_second_with_1_mol_per_L_of_etchant": {"ωB97M-V": -5.4, "PBE0-D3(BJ)": -1.6, "r²SCAN-D4": 3.1, "LC-ωPBE-D3(BJ)": -10.2, "ωB97M-V in C-PCM": -5.8}, "log10_of_the_dilute_rate_constant_from_the_separate_reactants_by_ωB97M-V_L_per_mol_s": -5.4}, {"celsius": 80, "barrier_by_ωB97M-V_kJ_per_mol": 113.9, "log10_of_the_rate_per_second_with_1_mol_per_L_of_etchant": {"ωB97M-V": -4.0, "PBE0-D3(BJ)": -0.8, "r²SCAN-D4": 3.0, "LC-ωPBE-D3(BJ)": -8.0, "ωB97M-V in C-PCM": -4.3}}], "net_reaction": {"about": "That bond's reaction with the neutral reagent, between separate molecules in the continuum with no explicit water, each at 1 mol/L but for water, which is pure. The path's own products may differ from these, as by taking up water. Against eight measured equilibria, ωB97M-V's net reactions are 28 kJ/mol (109%) too favourable for the four in which HF replaces a borate's OH, and 6 (47%) off on average for the rest.", "smiles": "OCl + [OH][Ge]([OH])([GeH3])[GeH3] >> Cl + [OH][Ge]([OH])([GeH3])[O][GeH3]", "free_energy_at_25_C_kJ_per_mol": {"ωB97M-V": -293.3, "PBE0-D3(BJ)": -278.7, "r²SCAN-D4": -291.6, "LC-ωPBE-D3(BJ)": -296.2, "CCSD(T)": -295.2, "ωB97M-V in C-PCM": -292.0}, "energy_without_thermal_terms_by_ωB97M-V_kJ_per_mol": -296.0}, "other_saddles_or_held_points": {"about": "These are the structures' own B3LYP-D4 energies, with no thermal terms, above the reactants' complex. None is on the paths above.", "list": [{"between": ["the reactants' complex", "an adduct"], "is_a_saddle": true, "energy_kJ_per_mol": 56.3, "changing_bonds_ang": ["Ge–O 2.62", "O–H 1.44", "O–H 1.06", "O–H 1.24", "O–H 1.19"]}, {"between": ["the products' complex", "an adduct"], "is_a_saddle": true, "energy_kJ_per_mol": 68.5, "changing_bonds_ang": ["Ge–Ge 2.58", "Ge–O 1.94", "Ge–O 2.54", "O–Cl 1.93"]}]}, "starts_in_the_search": 8116, "doubts": ["Some of these results are doubtful; see the notes after them."], "series": ["Ge–GeH₃, with OH or GeH₃ on the centre, in which what changes is the number of GeH₃ groups on the centre", "Ge(GeH₃)–GeH₃, with H or OH on the centre, in which what changes is the number of OH groups on the centre", "Ge(GeH₃)–GeH₃, with OH or F on the centre, in which what changes is the number of F groups on the centre", "M(OH)₂ with two M′H₃ groups, one of which leaves, in which what changes is the elements M and M′", "Ge(GeH₃)(OH)₂–GeH₃ with each etchant"], "structures_ang": {"the separate cluster": ["O -1.349 -1.132 1.211", "Ge -0.415 0.057 0.174", "O -1.645 1.314 -0.341", "Ge 1.050 1.229 1.732", "Ge 0.430 -1.097 -1.813", "H -1.805 -1.797 0.670", "H -2.152 1.022 -1.116", "H 0.211 1.858 2.860", "H 2.054 0.228 2.332", "H 1.812 2.332 0.977", "H 1.154 -0.086 -2.721", "H 1.410 -2.206 -1.389", "H -0.755 -1.722 -2.577"], "the reactants' complex": ["O 0.407 -0.248 -1.340", "Ge 0.400 -0.936 0.372", "O -0.512 0.311 1.355", "Ge -0.940 -2.969 0.163", "Ge 2.679 -0.888 1.247", "O -1.947 0.322 -2.142", "Cl -1.874 1.970 -2.577", "O 0.525 2.785 0.914", "O 1.933 1.994 -1.286", "O -3.108 0.177 0.421", "H -0.982 0.095 -1.849", "H -1.473 0.290 1.121", "H -1.560 -3.308 1.530", "H -0.043 -4.131 -0.300", "H -2.055 -2.731 -0.872", "H 3.629 -1.500 0.202", "H 3.082 0.569 1.536", "H 2.739 -1.712 2.545", "H 1.736 2.600 -2.016", "H 1.073 3.012 1.680", "H 0.125 1.903 1.134", "H 1.471 2.379 -0.497", "H -3.473 -0.707 0.578", "H -2.824 0.168 -0.519", "H 0.993 0.554 -1.401"], "saddle 1": ["O -1.759 -0.997 1.118", "Ge -0.270 -0.726 -0.092", "O -0.785 1.036 -0.341", "Ge -0.981 -2.299 -1.829", "Ge 1.460 -1.018 1.617", "O 1.482 -0.166 -1.373", "Cl 1.194 0.286 -2.995", "O 0.804 2.767 0.609", "O -3.460 0.983 0.647", "O 2.776 1.760 -0.356", "H -1.998 -1.935 1.177", "H -1.720 1.170 -0.072", "H -1.909 -1.602 -2.844", "H 0.215 -2.916 -2.576", "H -1.778 -3.430 -1.144", "H 1.364 0.162 2.607", "H 1.150 -2.322 2.381", "H 2.897 -1.096 1.069", "H 3.376 1.409 0.322", "H 0.097 2.088 0.267", "H 0.809 2.704 1.579", "H -4.088 0.755 -0.055", "H -3.002 0.129 0.875", "H 1.814 2.321 0.200", "H 2.311 0.938 -0.790"], "intermediate 1": ["O -1.004 -1.882 0.357", "Ge -1.193 -0.187 -0.329", "O 1.206 -0.620 -0.844", "Ge -0.403 1.593 1.161", "Ge -1.394 -0.126 -2.767", "O -3.093 -0.115 -0.023", "Cl -3.589 -0.138 1.616", "O 2.376 -0.893 1.637", "O 2.128 1.663 -2.121", "O 0.108 -1.897 2.856", "H -0.278 -2.334 -0.102", "H 1.677 -0.688 0.024", "H -0.167 1.055 2.583", "H 0.903 2.184 0.608", "H -1.484 2.691 1.201", "H -0.653 1.112 -3.302", "H -2.879 -0.050 -3.166", "H -0.759 -1.404 -3.341", "H 1.605 -1.229 2.158", "H 2.563 -0.017 2.008", "H 1.462 1.811 -2.811", "H 1.581 0.175 -1.288", "H 1.962 2.369 -1.475", "H -0.383 -1.897 1.995", "H -0.293 -1.177 3.365"], "saddle 2": ["O -0.866 -1.767 0.676", "Ge -0.880 -0.181 -0.245", "O 1.108 -0.647 -0.744", "Ge -0.395 1.740 1.185", "Ge -1.474 -0.018 -2.765", "O -2.692 -0.180 -0.716", "Cl -4.188 -0.244 0.605", "O 2.572 -1.099 1.409", "O 2.053 1.586 -1.885", "O 0.432 -1.479 3.055", "H -1.773 -2.107 0.746", "H 1.676 -0.847 0.066", "H -1.322 1.680 2.412", "H 1.077 1.699 1.625", "H -0.673 3.021 0.381", "H -2.243 1.256 -3.148", "H -2.152 -1.278 -3.325", "H -0.048 0.080 -3.369", "H 3.072 -1.929 1.367", "H 1.878 -1.246 2.103", "H 1.483 1.719 -2.661", "H 1.517 0.155 -1.178", "H 1.835 2.325 -1.294", "H -0.137 -1.596 2.253", "H 0.140 -0.642 3.449"], "the products' complex": ["O -1.309 -1.299 -0.047", "Ge 0.394 -0.986 -0.594", "O 1.392 -0.832 0.915", "Ge 1.251 -2.551 -2.262", "Ge 0.701 1.557 -2.647", "O 0.261 0.740 -1.060", "Cl -1.613 0.064 4.357", "O -0.693 2.158 0.875", "O 0.783 1.171 2.697", "O -2.610 0.594 1.455", "H -1.467 -2.235 0.158", "H 1.678 -1.692 1.264", "H 0.252 -2.571 -3.424", "H 2.628 -2.041 -2.701", "H 1.346 -3.917 -1.570", "H 0.870 0.435 -3.679", "H 2.002 2.324 -2.377", "H -0.490 2.478 -2.936", "H -1.554 1.618 1.094", "H -0.053 1.873 1.643", "H -0.311 1.682 0.058", "H 0.087 0.804 3.299", "H 1.069 0.400 2.147", "H -2.236 -0.163 0.940", "H -2.380 0.389 2.397"]}, "notes_on_the_results": {"doubts": ["The structures' own method gives a barrier 37 kJ/mol lower, so ωB97M-V's own saddle may lie elsewhere."]}, "run_times": ["search by a learned potential (OrbMol-v2) plus a model of solvation (25 atoms): 1,207 s on 32 vCPUs (AMD EPYC).", "convergence of saddles, with the descents to their ends, by B3LYP-D4 in C-PCM water, in PySCF, 4 runs (25 atoms): 954 to 1,587 s each on 8 vCPUs (AMD EPYC, Intel Xeon).", "relaxation of the lowest candidates by B3LYP-D4 in C-PCM water, in PySCF, 4 runs (14 to 25 atoms): 228 to 707 s each on 8 vCPUs (AMD EPYC, Intel Xeon).", "vibrations by B3LYP-D4 in C-PCM water, in PySCF, 5 runs (25 atoms): 533 to 922 s each on 32 vCPUs (AMD EPYC).", "def2-TZVPD single points in PySCF, in four functionals in SMD water, and in ωB97M-V also in C-PCM and a vacuum, 7 runs (25 atoms): 515 to 934 s each on 8 vCPUs (AMD EPYC, Intel Xeon).", "search by a learned potential (OrbMol-v2) plus a model of solvation, 3 runs (12 to 14 atoms): 85 to 254 s each on 16 vCPUs (AMD EPYC, Intel Xeon).", "relaxation of the lowest candidates by B3LYP-D4 in C-PCM water, in PySCF, 4 runs (2 to 13 atoms): 16 to 264 s each on 4 vCPUs (AMD EPYC).", "vibrations by B3LYP-D4 in C-PCM water, in PySCF, 2 runs (13 to 14 atoms): 180 to 234 s each on 16 vCPUs (AMD EPYC, Intel Xeon).", "vibrations by B3LYP-D4 in C-PCM water, in PySCF, 3 runs (2 to 12 atoms): 7 to 210 s each on 4 vCPUs (AMD EPYC).", "search by a learned potential (OrbMol-v2) plus a model of solvation, 2 runs (2 to 3 atoms): 9 to 51 s each on 4 vCPUs (AMD EPYC).", "def2-TZVPD single points in PySCF, in four functionals in SMD water, and in ωB97M-V also in C-PCM and a vacuum, 5 runs (2 to 14 atoms): 9 to 258 s each on 4 vCPUs (AMD EPYC)."]}